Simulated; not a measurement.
{"formula": "In2TaBr6", "space_group": "P-1", "property": "refractive index and optical absorption", "method": {"name": "r²SCAN+rVV10 by independent particles, moved to HSE06's gap, without excitons, local fields, phonons or spin–orbit coupling", "program": "dft", "known_error": "We have no test on magnets, and in our tests on 54 other crystals with direct gaps over 1.2 eV, it missed the refractive index measured below the gap by 3% on average."}, "notes": ["Spin–orbit coupling, which is left out, may change the gap and this spectrum.", "The onsets share the error of HSE06's gap. In our one test on a magnet of a 4d or 5d metal HSE06's gap was about 2 eV wider than the measured one, and in 44 magnetic insulators of 3d metals it missed by 0.7 eV on average.", "The remaining notes are on the crystal's structure and ground state.", "Without a U, the gap in r²SCAN+rVV10 of a compound with moments on an open d shell can be several times too narrow.", "The magnetic orders were compared without spin–orbit coupling, which is strong on Ta, and can change which is lowest.", "r²SCAN+rVV10 can choose the wrong magnetic order, or give one to a crystal that really has none."], "caution": "Some of these results are doubtful; see the notes after them.", "values": {"refractive_index_at_long_wavelengths": 2.3, "electronic_permittivity": 5.27, "refractive_index_at_589_nm": 2.37, "refractive_index_at_589_nm_by_polarisation": {"at 7° from a": 2.21, "at 13° from c": 2.43, "at 40° from b": 2.45}, "birefringence_at_long_wavelengths": 0.114, "birefringence_at_589_nm": 0.239, "abbe_number": null, "onset_of_direct_absorption_at_1_per_μm_eV": 1.36, "onset_above_band_gap_eV": 0.19, "onset_of_direct_absorption_at_10_per_μm_eV": 2.44, "direct_absorption_at_589_nm_per_μm": 0, "efficiency_of_an_ideal_solar_cell_0.5_μm_thick_by_direct_absorption_percent": 15.6}, "structure": {"cell": {"a": 5.994, "b": 7.278, "c": 7.311, "alpha": 61.08, "beta": 89.55, "gamma": 89.37}, "sites": [["In", "2i", 0.1652, 0.342, 0.337], ["Ta", "1a", 0, 0, 0], ["Br", "2i", 0.2341, 0.3353, 0.8766], ["Br", "2i", 0.2379, 0.7943, 0.333], ["Br", "2i", 0.2462, 0.8755, 0.7982]], "relaxed_in": "r²SCAN+rVV10", "starting_structure": "a calculated one from the Alexandria database"}, "ground_state": {"method": "r²SCAN+rVV10", "program": "dft", "energy_above_hull_meV_per_atom": 67, "magnetic_order": "antiferromagnetic"}, "notes_on_the_results": {"notes": ["Every transition is moved up by 0.81 eV, which makes the least direct gap 1.30 eV, as in HSE06. The band gap in HSE06 is 1.17 eV, and without phonons nothing is absorbed between the two.", "The transition across r²SCAN+rVV10's least direct gap is forbidden or nearly so: its Kane energy 2|p|²/m is under 0.01 eV. The first transition at that point whose mean Kane energy is 1 eV or more lies 2.65 eV higher.", "The polarisations' onsets lie close together: their spread, from where one reaches 1 per μm to where all do, is 0.05 eV.", "Up to 8 eV, the mean ε₂, smoothed by 0.1 eV, has 6 peaks, of which the lowest in energy and the most prominent are 0.55 at 1.5 eV, 3.5 at 3.5 eV, 4.4 at 4.1 eV and 7.1 at 6.4 eV.", "The mean index rises by 0.1278 from 656 to 486 nm, for an Abbe number of 10.7, which doesn't count, since the crystal absorbs at or near those wavelengths.", "Sunlight (AM1.5G) offers 41.5 mA/cm² above the band gap of 1.17 eV, of which a film 500 nm thick on a mirror, with no reflection at its front, absorbs 19.9 by direct transitions. With only the radiative loss of a perfect absorber with that gap, a film's efficiency would be 15.6%. That is as uncertain as the absorption near the edge.", "The shift exceeds the gap that it corrects, so the strength of the absorption near the edge is uncertain. Where that absorption is strong, the index is uncertain too, even at long wavelengths. In a magnet one shift for all transitions is crude, and those within an ion's own shell, which colour many such crystals, are missing. Local fields would lower the index and the absorption most for light polarised perpendicular to its layers. In our tests on four layered semiconductors, that index less the one within the layers was 0.2 to 0.6 too high, so a large birefringence may be half the real one, and a small one many times too small or of the wrong sign.", "The remaining notes are on the crystal's structure and ground state.", "The crystal's relaxation began in space group C2/m with 9 atoms in the primitive cell, and didn't keep that symmetry."]}, "run_times": {"this_property": ["HSE06 single point with band energies (18 atoms, 18 k-points, bands at 6 k-points, spin-polarised): 54 s on 32 vCPUs (Intel Xeon).", "r²SCAN+rVV10 single point with independent-particle optics (18 atoms, 72 k-points, 36-point k-mesh for the optics, 188 bands, k·p interpolation between the k-points, spin-polarised): 1.9 min on 16 vCPUs (Intel Xeon).", "r²SCAN+rVV10 single point with independent-particle optics (18 atoms, 72 k-points, 1 k-point for the optics, 34 empty bands, spin-polarised): 59 s on 16 vCPUs (Intel Xeon).", "Together these used 75 vCPU-minutes."]}}